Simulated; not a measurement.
{"formula": "Zr6FeRu5", "space_group": "Immm", "property": "magnetic moments under pressure", "method": {"name": "r²SCAN, from cells of slightly less and more volume with the shape and atoms relaxed, at 0 K", "program": "dft", "known_error": "In our tests of r²SCAN on three strongly magnetic metals, the net moment's fall with pressure was within 12% of the measured one in two of them, but three times too small in YFe₂, and in 29 crystals whose d ln m/d ln V was 1 or more, another meta-GGA found no magnetic order in half, and typically differed by a factor of two in the rest."}, "notes": ["The remaining notes are on the crystal's structure and ground state.", "r²SCAN puts the magnetic metals Cr, Fe and Co too low in energy beside many of their compounds, so one that has been made can seem unstable, most of all where that element is among its competing phases.", "r²SCAN can give a metal moments that are too large, or that the real one lacks, and can choose the wrong order."], "values": {"log_moment_slope_with_log_volume": 3.0, "hydrostatic_bulk_modulus_GPa": 180}, "structure": {"cell": {"a": 4.593, "b": 6.504, "c": 13.781}, "sites": [["Zr", "4g", 0, 0.2476, 0], ["Zr", "8l", 0, 0.2514, 0.3345], ["Fe", "2b", 0, 0.5, 0.5], ["Ru", "2c", 0.5, 0.5, 0], ["Ru", "4i", 0, 0, 0.1668], ["Ru", "4j", 0.5, 0, 0.3332]], "relaxed_in": "r²SCAN", "starting_structure": "a calculated one from the Alexandria database"}, "ground_state": {"method": "r²SCAN", "program": "dft", "energy_above_hull_meV_per_atom": 25, "magnetic_order": "antiferromagnetic"}, "notes_on_the_results": {"notes": ["With 2% less and more volume (steps of 0.02 in ln V), and the shape and atoms relaxed, in the same magnetic order, the pressure changes by +3.74 and −3.44 GPa, which is a bulk modulus of 180 GPa. Each 1% of volume changes a by 0.34%, b by 0.32% and c by 0.34%.", "The integral of the spin density's size, which is 0.22 μB per atom, changes by −5.89% when squeezed and by +6.13% when stretched, so d ln m/d ln V is 3.00."]}, "run_times": {"this_property": ["r²SCAN relaxation in a fixed cell, 7 runs (24 atoms, 240 k-points, spin-polarised): from 94 s (2 steps) to 5.4 min (3 steps) on 16 vCPUs, summing to 26 min."]}}